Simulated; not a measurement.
{"formula": "Y5Fe2Ag", "space_group": "I4/mcm", "property": "magnetic ground state among collinear orders", "method": {"name": "r²SCAN", "program": "dft", "known_error": "On metals of V to Ni other than oxides and halides in our tests, it told rightly whether a magnet has a net moment or is an antiferromagnet in 82 of 96, made strong magnets' net moments 14% too large on average, and gave moments to 13 of 22 that have no magnetic order. Its competing phases and elements may have used any of our builds. Put on one zero, their energies agreed within 0.13 meV per atom in nine of ten, but about one magnetic run in fifty ended in another state."}, "notes": ["The moments are spins alone, and a site's is that within a sphere whose radius is about 0.4 of its atom's shortest bond.", "A label such as Y2 counts that element's sites, in the structure's order.", "r²SCAN puts the magnetic metals Cr, Fe and Co too low in energy beside many of their compounds, so one that has been made can seem unstable, most of all where that element is among its competing phases.", "Plain r²SCAN's moments in the antiferromagnetic metals that we tested were about right where the measured ones are large, but 1 to 2 μB too high where those are about 2 μB or less. Plain r²SCAN also gives moments, small or large, to many metals that have no magnetic order."], "caution": "Some of these results are doubtful; see the notes after them.", "structure": {"cell": {"a": 7.406, "c": 14.769}, "sites": [["Y", "4c", 0, 0, 0], ["Y", "16l", 0.1737, 0.6737, 0.1404], ["Fe", "8h", 0.3907, 0.8907, 0], ["Ag", "4a", 0, 0, 0.25]], "relaxed_in": "r²SCAN", "starting_structure": "a calculated one from the Alexandria database"}, "values": {"magnetic_order": "antiferromagnetic", "kind_of_order_is_decided_in_this_method": false, "net_moment_μB_per_formula_unit": 0.0, "site_moments_μB": {"Y2": [0.28, -0.28, 0.14, -0.14], "Fe": [2.55, -2.55, 2.4, -2.4]}, "list_of_orders": [{"order": "parallel spins", "energy_meV_per_magnetic_atom": 0}, {"order": "spins opposed in none of the Fe–Fe pairs at 2.29 Å, half at 4.24 Å and all at 7.58 Å", "energy_meV_per_magnetic_atom": 11.5}, {"order": "the ground state's order (spins opposed in none of the Fe–Fe pairs at 2.29 Å, half at 4.24 Å and none at 7.58 Å)", "energy_meV_per_magnetic_atom": 12.4}, {"order": "spins opposed in none of the Fe–Fe pairs at 2.29 Å, none at 4.24 Å and all at 7.58 Å", "energy_meV_per_magnetic_atom": 15.0}, {"order": "spins opposed in all of the Fe–Fe pairs at 2.29 Å, half at 4.24 Å and half at 7.58 Å", "energy_meV_per_magnetic_atom": 196}]}, "ground_state": {"method": "r²SCAN", "program": "dft", "energy_above_hull_meV_per_atom": 77}, "notes_on_the_results": {"notes": ["By their coarse meshes of k-points, the list's energies can be several meV off.", "The magnetic order is undecided, since the lowest states are too close to rank with confidence. One of them has a net moment of 1.7 μB per formula unit, and the values are for another. Spins are parallel out to 2.29 Å, and opposed in half of the Fe–Fe pairs at 4.25 Å and in all at 6.01 Å. The spins form (110) layers 1.1 to 2.9 Å apart, three up and three down.", "This is the lowest state found from ten collinear starts. The list's distances and energies, per Fe, are from rougher runs with fewer k-points, on the structure relaxed from parallel spins. With the two compared states relaxed and with the full k-points, this state lies 1.4 meV per Fe below parallel spins. The list leaves out further states, from +109 up.", "In its magnetic order, a distortion strains the crystal by up to 2.1% and shifts atoms by up to 0.02 Å, which is averaged out in the structure that is given."]}}